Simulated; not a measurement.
{"formula": "Cs2Sr2NpS6", "space_group": "C2/m", "property": "orbital make-up of the electronic states", "method": {"name": "r²SCAN+rVV10, with Löwdin's projections of the states", "program": "our DFT code", "known_error": "In our tests on 61 crystals, our DFT code and VASP agreed within 0.05 eV on a centre and 1 point on a share nine times in ten, but another choice of orbitals often changes a share by 10 to 60% of itself, and typically moves a centre by 0.1 eV, or by 0.3 for an early metal's d and 0.7 for a metal's p."}, "notes": ["Our DFT code projects the states on free atoms' orbitals, made orthogonal by Löwdin's method, and our own script averages over energy, so counts and shares are approximate.", "A shell's centre is the mean energy of the middle 80% of its filled states, over all its element's atoms, and its marks are the means around their 10% and 90% points. Its count includes its share of the bonds, so a formally empty shell has one too.", "Energies are from the valence-band top, and states are counted down to −12 eV, or −17 for Cs 5p, Np 6d and S 3p. A shell may have gaps between its marks, so its centre is a mean and needn't be a level. Weight in a distant band can pull a mark far out, and the centre too.", "In reality the 5f states of Np are much changed by spin–orbit coupling and by correlation, which are left out, so their figures are only a rough guide.", "The shares of the highest filled and the lowest empty state are means over any states that are degenerate with them. Those within 0.3 eV can differ, since a flatter band nearby can outweigh that state.", "The rest of the states lies in shells that aren't named, such as most elements' outer s, or in no orbital, as between the atoms. Most metals' empty p shells aren't projected on, so their neighbours' counts and shares take in part of that weight.", "The empty d shell of Sr is projected on for the shares, and not for the counts.", "The empty d shell of Cs isn't projected on, so the other atoms' shares take in part of that weight.", "The d shells of Sr and Np are wide enough to take in part of the neighbours' states, so their weight in the filled states can be too high.", "These states are calculated without spin–orbit coupling, which would split Cs 5p.", "The remaining notes are on the crystal's structure and ground state.", "A partly filled 5f shell has several states in r²SCAN, and a calculation can end in one that is up to 0.1 eV per atom above the lowest, with another gap and another ranking of the magnetic orders.", "The ground state's moments on neptunium are the spins alone, without the orbital moments that spin–orbit coupling brings. The real moments on neptunium, and their order, may be quite different, or they may vanish.", "r²SCAN puts the filled 5f levels of neptunium too high and the empty ones too low, so the real gap may be much wider than r²SCAN's.", "r²SCAN+rVV10 can choose the wrong magnetic order, or give one to a crystal that really has none."], "structure": {"cell": {"a": 7.309, "b": 12.405, "c": 8.441, "beta": 107.63}, "sites": [["Cs", "4g", 0, 0.1774, 0], ["Sr", "4h", 0, 0.3351, 0.5], ["Np", "2c", 0, 0, 0.5], ["S", "4i", 0.2222, 0, 0.3164], ["S", "8j", 0.2095, 0.1462, 0.6828]], "relaxed_in": "r²SCAN+rVV10", "starting_structure": "a calculated one from the Alexandria database"}, "values": {"filled_shells": {"Cs 5p": {"electrons_per_atom": 6.0, "centre_eV": -7.72, "lower_mark_eV": -8.1, "upper_mark_eV": -7.5}, "Np 6d": {"electrons_per_atom": 2.8, "centre_eV": null, "lower_mark_eV": null, "upper_mark_eV": -1.8}, "Np 5f": {"electrons_per_atom": 3.9, "centre_eV": -0.9, "lower_mark_eV": -1.4, "upper_mark_eV": -0.5}, "S 3p": {"electrons_per_atom": 4.9, "centre_eV": -1.29, "lower_mark_eV": -2.3, "upper_mark_eV": -0.4}}, "shares_within_0.3_eV_of_the_valence_band_top_percent": {"S 3p": 94, "Sr 4d": 3, "Np 5f": 1, "the rest": 3}, "shares_within_0.3_eV_of_the_conduction_band_bottom_percent": {"Np 5f": 68, "S 3p": 25, "Sr 4d": 3, "the rest": 4}, "shares_of_the_highest_filled_state_percent": {"S 3p": 97, "Sr 4d": 1, "the rest": 2}, "shares_of_the_lowest_empty_state_percent": {"Np 5f": 55, "S 3p": 30, "Sr 4d": 6, "the rest": 8}}, "ground_state": {"method": "r²SCAN+rVV10", "program": "our DFT code", "energy_above_hull_meV_per_atom": 81, "magnetic_order": "antiferromagnetic"}, "notes_on_the_results": {"notes": ["Part of Np 6d lies far down, among the s bands, which pull its lower mark down to −11.3 eV, and can pull its centre too, which comes out at −3.98 eV, so neither is given as a value.", "The highest energy at which Cs 5p holds most of the states is −7.42 eV, and the next band begins 4.70 eV above that.", "The remaining notes are on the crystal's structure and ground state.", "The spins lie 7.2 Å or more apart and hardly couple, so they would be paramagnetic at all but the lowest temperatures."]}, "run_times": {"this_property": ["Our DFT code, r²SCAN+rVV10 single point with density of states, 2 runs (22 atoms, 36 k-points, 280-point k-mesh for the density of states, spin-polarised): 2.7 to 3.2 min each on 16 vCPUs.", "Of these, the runs added for the analysis of the shells (methods run: r²SCAN+rVV10) used 51 vCPU-minutes.", "Of these, the runs added for the analysis of the band edges (methods run: r²SCAN+rVV10) used 44 vCPU-minutes.", "A calculation may also rest on runs that weren't added for it."]}}